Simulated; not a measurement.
{"formula": "Fe8Si", "space_group": "I4/mmm", "property": "Bader charges", "method": {"name": "r²SCAN, with Bader's analysis of the density", "program": "our DFT code", "known_error": "In our tests on over 100 crystals, our DFT code's and VASP's mean charges of an element differed by 0.01 e in the median, and by about 0.3 e at most, in perchlorates, where our DFT code's match a calculation with all the electrons."}, "notes": ["A Bader charge is not an oxidation state: in a salt it's usually smaller, and in an alloy it also counts how the atoms share the space.", "Our own script averages the atoms' charges, and gives any maximum of the density on a bond between two like atoms of a non-metal or metalloid to those atoms.", "Electrons between the atoms, as in an electride, count as an atom's unless the density has a maximum there.", "The remaining notes are on the crystal's structure and ground state.", "r²SCAN puts the magnetic metals Cr, Fe and Co too low in energy beside many of their compounds, so one that has been made can seem unstable, most of all where that element is among its competing phases.", "r²SCAN can give a metal moments that are too large, or that the real one lacks, and can choose the wrong order."], "values": {"mean_charges_e": {"Fe": 0.04, "Si": -0.29}, "mean_basin_volumes_Å3": {"Fe": 11.5, "Si": 13.3}}, "structure": {"cell": {"a": 7.33, "c": 3.929}, "sites": [["Fe", "8h", 0.3365, 0.3365, 0], ["Fe", "8i", 0.3289, 0, 0], ["Si", "2a", 0, 0, 0]], "relaxed_in": "r²SCAN", "starting_structure": "a calculated one from the Alexandria database"}, "ground_state": {"method": "r²SCAN", "program": "our DFT code", "energy_above_hull_meV_per_atom": 80, "magnetic_order": "ferromagnetic"}, "notes_on_the_results": {"notes": ["The remaining notes are on the crystal's structure and ground state.", "The crystal lies 80 meV per atom above another structure of this formula, one from our own calculations in space group C2/m."]}, "run_times": {"this_property": ["Our DFT code, r²SCAN single point with Bader charges (9 atoms, 1,029 k-points, spin-polarised): 32 s on 16 vCPUs (AMD EPYC)."]}}